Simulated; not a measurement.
{"formula": "EuNbO4", "space_group": "C2/c", "property": "band gap and magnetic moments under pressure", "method": {"name": "r²SCAN, from cells of slightly less and more volume with the shape and atoms relaxed, at 0 K", "program": "dft", "known_error": "In our tests of r²SCAN on nine mostly stiff crystals without moments, the gap's dE/d ln V was on average 1.0 eV from the measured one and its dE/dP 7 meV per GPa, though a soft crystal's error per GPa can be many times that, and those tests say nothing of a magnet's slopes."}, "notes": ["The remaining notes are on the crystal's structure and ground state.", "r²SCAN puts Eu's filled 4f levels too high, which narrows the gap of a compound of divalent Eu or closes it, and its volume can be 5% too small. It also binds trivalent Eu too weakly, by about 0.6 eV for each Eu atom beyond its usual error, in our test against measurement.", "Beside the open 4f shell of trivalent Ce, Eu or Yb, the gap in r²SCAN usually opens at the 4f levels, and was 4 to 8 times too narrow in our tests on five oxides.", "r²SCAN can choose the wrong magnetic order, or give one to a crystal that really has none."], "caution": "Some of these results are doubtful; see the notes after them.", "structure": {"cell": {"a": 7.168, "b": 11.105, "c": 5.141, "beta": 131.48}, "sites": [["Eu", "4e", 0, 0.1283, 0.25], ["Nb", "4e", 0, 0.6069, 0.25], ["O", "8f", 0.1573, 0.2899, 0.6644], ["O", "8f", 0.2417, 0.4686, 0.1954]], "relaxed_in": "r²SCAN", "starting_structure": "a calculated one from the Materials Project"}, "values": {"gap_slope_with_pressure_meV_per_GPa": 18.3, "gap_slope_with_log_volume_eV": -2.44, "least_direct_gap_slope_with_log_volume_eV": null, "log_moment_slope_with_log_volume": 0.11, "hydrostatic_bulk_modulus_GPa": 133}, "ground_state": {"method": "r²SCAN", "program": "dft", "energy_above_hull_meV_per_atom": 0, "band_gap_eV": 0.58, "magnetic_order": "ferromagnetic", "kind_of_order_is_decided_in_this_method": false}, "notes_on_the_results": {"notes": ["With 2% less and more volume (steps of 0.02 in ln V), and the shape and atoms relaxed, in the same magnetic order, the pressure changes by +2.83 and −2.50 GPa, which is a bulk modulus of 133 GPa. Each 1% of volume changes a by 0.40%, b by 0.45% and c by 0.31%, and the angles too.", "The r²SCAN gap changes by +46 meV when squeezed and by −52 meV when stretched, so dE/d ln V is −2.44 eV and dE/dP is 18.3 meV per GPa.", "The least direct gap changes by +46 meV when squeezed and by −60 meV when stretched. Those make no single slope. The squeezed side alone gives a dE/d ln V of −2.32 eV and the stretched side −2.98, and neither counts as a result.", "The integral of the spin density's size, which is 1.04 μB per atom, changes by −0.21% when squeezed and by +0.24% when stretched, so d ln m/d ln V is 0.11. The net moment doesn't change.", "The remaining notes are on the crystal's structure and ground state.", "Its Eu has a moment of about 6 μB, which marks it as trivalent, or nearly so. The real trivalent ion has no moment in its ground state, since its orbital moment, which is left out here, cancels its spin. r²SCAN also puts its one empty majority-spin 4f level at or just above the Fermi level, which closes any real gap or makes it far too narrow.", "The magnetic order is undecided, since the lowest states are too close to rank with confidence.", "The gap depends on the order: in r²SCAN and on the same k-points, another state, with opposed spins and no net moment, has a gap that is 0.21 eV wider."]}, "run_times": {"this_property": ["r²SCAN relaxation in a fixed cell, 9 runs (12 atoms, 256 k-points, spin-polarised): from 19 s (3 steps) to 48 s (6 steps) on 16 vCPUs (AMD EPYC), summing to 5.5 min.", "r²SCAN single point with band energies, 3 runs (12 atoms, 256 k-points, bands at 45 k-points, spin-polarised): 15 to 16 s each on 16 vCPUs (AMD EPYC), summing to 47 s.", "Together these used 1.7 vCPU-hours."]}}